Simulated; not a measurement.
{"formula": "Gd2H2I3Cl", "space_group": "P3m1", "property": "Mössbauer parameters", "of": {"nucleus": "155Gd"}, "method": {"name": "r²SCAN+rVV10", "program": "dft", "known_error": "In our tests its isomer shifts missed 17 measured ones by 0.02 mm/s on average, of a range of 0.7."}, "notes": ["The parameters are for atoms at rest. Velocities are for the γ ray of 86.5 keV. The coupling is eQVzz, for the ground level's tabulated quadrupole moment Q of +1270 mb (Stone, IAEA, INDC(NDS)-0833, 2021). A site's number counts its element's sites in the structure's order.", "The isomer shift is against a source in SmPd₃, from the density at the nucleus by a straight line that is fitted to the measured shifts of 17 sites. Thirteen of those sites are in closely related silicides, and none is in an oxide. In our tests on three metals, Vzz was 0.4 to 1.6 times the measured one.", "Spin–orbit coupling is left out, which can move the gradients at and beside Gd and I. In our tests it moved some heavy elements' by next to nothing, and Bi's in Bi₂Se₃ by over half.", "The gradients are those of the magnetic state, whose order, uneven filling of the orbitals or slight distortion can give a site a gradient or an asymmetry that the structure's symmetry forbids.", "The remaining notes are on the crystal's structure and ground state.", "The gap of a halide in r²SCAN+rVV10 is typically 25 to 35% too narrow, by our tests.", "With spin–orbit coupling a gap in r²SCAN+rVV10 is usually too narrow, so it needn't be nearer the real one than the gap without.", "r²SCAN+rVV10 can choose the wrong magnetic order, or give one to a crystal that really has none."], "structure": {"cell": {"a": 3.967, "c": 14.805}, "sites": [["Gd", "1a", 0, 0, 0], ["Gd", "1a", 0, 0, 0.4732], ["H", "1b", "1/3", "2/3", 0.4765], ["H", "1c", "2/3", "1/3", 0.9998], ["I", "1b", "1/3", "2/3", 0.1444], ["I", "1b", "1/3", "2/3", 0.8553], ["I", "1c", "2/3", "1/3", 0.6189], ["Cl", "1c", "2/3", "1/3", 0.3605]], "relaxed_in": "r²SCAN+rVV10", "starting_structure": "a calculated one from the Open Quantum Materials Database"}, "values": {"sites": {"Gd1": {"isomer_shift_mm_per_s": 0.62, "quadrupole_coupling_mm_per_s": 2.77, "Vzz_1e21_V_per_m2": 6.29, "asymmetry": 0.01, "Vzz_axis": "along c"}, "Gd2": {"isomer_shift_mm_per_s": 0.64, "quadrupole_coupling_mm_per_s": 4.54, "Vzz_1e21_V_per_m2": 10.3, "asymmetry": 0.0, "Vzz_axis": "along c"}}, "mean_isomer_shift_mm_per_s": 0.63}, "ground_state": {"method": "r²SCAN+rVV10", "program": "dft", "energy_above_hull_meV_per_atom": 9, "magnetic_order": "antiferromagnetic"}, "notes_on_the_results": {"notes": ["No hyperfine field is given, since in our tests at Eu and Gd its contact part was 3 to 8 times the whole measured field."]}, "run_times": {"this_property": ["r²SCAN+rVV10 single point with electric field gradients (16 atoms, 144 k-points, spin-polarised): 53 s on 16 vCPUs (AMD EPYC)."]}}